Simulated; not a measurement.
{"title": "Hydrogen abstraction by a radical, on hydroxylated α-Al₂O₃(0001), with 15.3 bridging OH per nm²: first AlMe₂Cl monomer binds at O–H and loses Me as CH₄; and in this step the radical O takes a hydrogen from the grafted group's Me", "sort": "hydrogen abstraction by a radical", "process": "Steps of this sort occur in a plasma's half-cycle of atomic layer deposition. These molecules and this surface are one of many combinations that were calculated for comparison, and need not be a working process.", "equation": "O–AlMeCl* + O → O–AlCl(CH₂)* + OH", "notation": "A star marks what is bound to the surface. The atoms before a grafted atom count the surface's hydrogens that its ligands have taken, and it may be bonded to more. Me is methyl.", "surface": "hydroxylated α-Al₂O₃(0001), with 15.3 bridging OH per nm², carrying the product of O–H* + AlMe₂Cl → O–AlMeCl* + CH₄. Its Al atom is bonded to one O and two OH of the face's own", "molecules": ["AlMe₂Cl, chlorodimethylaluminium (DMAC)", "O, oxygen atom"], "series": [{"series": "on several surfaces: first AlMe₂Cl monomer binds at X–H and loses Me as CH₄; and in this step the radical O takes a hydrogen from the grafted group's Me", "what_changes": "the surface", "here": "hydroxylated α-Al₂O₃(0001), with 15.3 bridging OH per nm²"}, {"series": "on hydroxylated α-Al₂O₃(0001), with 15.3 bridging OH per nm²: first a precursor of Al binds at O–H and loses Me as CH₄; and in this step the radical O takes a hydrogen from the grafted group's Me", "what_changes": "the rest of the precursor", "here": "AlMe₂Cl monomer"}], "method": {"slab": "The slab was cut from the bulk crystal, with 4 Al–O₃–Al layers, of which the lowest is held. Each outer Al was replaced by three H. Its back is bare and relaxed. The cell has r²SCAN+rVV10's own lattice constants. For this record DFT relaxed all but the 35 held atoms of the slab's 159 (Al₅₀CH₂₃O₈₄Cl), in a periodic cell of 12.58 by 12.58 Å at 120° (1.37 nm²) that is 25 Å high. Any DFT that went into making the slab beforehand, as for its lattice constants, was done in our DFT code, another plane-wave PAW code.", "dft": "Plane-wave PAW DFT in VASP 6.6.1, with a cutoff of 500 eV, the Γ point alone, Gaussian smearing of 0.01 eV and a dipole correction. Each gas is one molecule in a box, at the same cutoff. The PAW datasets are VASP's Al, C_GW_new, Cl_h, H_GW and O_GW_new, whose projectors are applied in real space on slabs. Structures were converged on r²SCAN+rVV10's own forces, to 0.03 eV/Å unless a doubt says otherwise, by our optimiser, in which a learned potential only chooses the next point. Each energy is then a single point from a fresh start, with its total moment held at a whole number. Where a closed shell on a slab had orbitals that polarise easily, or a narrow gap, a start with opposed moments was tried too, and a triplet if that won, if the gap was narrow or, in r²SCAN+rVV10, if one atom had filled and empty levels close together. A molecule with a small gap was tried at other total moments. Other methods began from r²SCAN+rVV10's moments, and on a slab kept an open shell's total. The lowest state is given, and that search can miss a lower one. The values in HSE06-D3(BJ), rev-vdW-DF2 and RPBE are such single points on r²SCAN+rVV10's structures, and not those methods' own minima or saddles. RPBE has no dispersion term, so can put a state that dispersion binds, as it does a large adsorbed molecule, far too high. Short launches in RPBE start each run, seed its spins, and print the charges of r²SCAN+rVV10's orbitals, which they then hold still. Their energies and forces, of which VASP can warn, aren't used.", "search": "The radical was set down by rule at the 2 most open sites, and the path was sought in DFT from there, with no wider search. Each saddle has a negative curvature in DFT, and was followed down on both sides. Another path, or another reaction altogether, may exist.", "zero_point_terms": "They are harmonic, from the vibrations of 6 atoms at and around the reacting bonds, with all the others held. Each is for r²SCAN+rVV10's own states, and needn't suit a method whose value is between others. DFT's are from central differences of 0.03 Å, which soften the turning of an X–H, so that a free H₂'s or HF's reads up to about 200i cm⁻¹. "}, "known_errors": ["This sort of step hasn't been checked against measurements. Where 17 of our saddles' energies from the gas were set against experiments, mostly for small molecules on silicon and metals, r²SCAN+rVV10 was off by 0.38 eV on average (70% of their mean size), and too low in 16. On the same structures the error was 0.30 eV (55%) in rev-vdW-DF2, 0.28 eV (51%) in RPBE. These checks, and any counts of repeated searches, are from calculations in our DFT code, another code. On our DFT code's structures for 81 cases, VASP's barriers and energies differed from that code's by a mean 0.016 eV in r²SCAN+rVV10 (1.4% of their mean size), by 0.009 eV or less in HSE06-D3(BJ) and RPBE (under 1%), and by 0.031 eV in rev-vdW-DF2 (3%). In the 38 quickest of 64 cases that were repeated whole, r²SCAN+rVV10's values differed by a median 0.013 eV (1%). But three of those searches ended with another path or site, and had values up to fourfold, or 1.5 eV, apart.", "In our DFT code, a finer k-mesh moved barriers and reaction energies by under 0.01 eV on average (under 1%), and by 0.17 eV at most.", "Energies are electronic ones, extrapolated to no smearing, with no zero-point, thermal or entropy terms and no spin–orbit coupling. They hold for this slab and coverage, and the slab's size wasn't varied for this case."], "reacting_bonds": {"site_and_mechanism": "from a CH₃ bonded to one Al", "bonds_to_form": ["O160–H156"], "bonds_to_break": ["C155–H156"]}, "outcome": "One saddle was found on the path. The path's largest rise is from the path's end to the products apart.", "values": [{"quantity": "barrier", "definition": "The energy of the saddle less that of the path's start.", "eV": {"r²SCAN+rVV10": 0.23, "HSE06-D3(BJ)": 0.19, "rev-vdW-DF2": 0.23, "RPBE": 0.18}, "agreement": "The slab's 3 methods with dispersion span 0.04 eV, or 17% of r²SCAN+rVV10's value.", "zero_point_term_to_add_eV": {"r²SCAN+rVV10": -0.06}}, {"quantity": "saddle's energy from the gas", "definition": "The energy of the saddle less that of the reactants apart. It's negative where the saddle lies below the gas's level.", "eV": {"r²SCAN+rVV10": -0.33, "HSE06-D3(BJ)": -0.13, "rev-vdW-DF2": -0.52, "RPBE": -0.16}, "agreement": "The slab's 3 methods with dispersion agree on the sign, and span 0.39 eV, or 118% of r²SCAN+rVV10's value. RPBE, without dispersion, has the same sign as r²SCAN+rVV10.", "zero_point_term_to_add_eV": {"r²SCAN+rVV10": -0.03}}, {"quantity": "reverse barrier", "definition": "The energy of the saddle less that of the path's end.", "eV": {"r²SCAN+rVV10": 0.74, "HSE06-D3(BJ)": 0.54, "rev-vdW-DF2": 0.69, "RPBE": 0.55}, "agreement": "The slab's 3 methods with dispersion span 0.20 eV, or 27% of r²SCAN+rVV10's value.", "zero_point_term_to_add_eV": {"r²SCAN+rVV10": 0.0}}, {"quantity": "largest rise", "definition": "Each method's own largest rise from one state to a later one, between the reactants and the products, among the states that it calculated. In r²SCAN+rVV10 it's from the path's end to the products apart.", "eV": {"r²SCAN+rVV10": 0.71, "HSE06-D3(BJ)": 0.49, "rev-vdW-DF2": 0.89, "RPBE": 0.39}, "agreement": "The slab's 3 methods with dispersion span 0.40 eV, or 56% of r²SCAN+rVV10's value.", "zero_point_term_to_add_eV": {"r²SCAN+rVV10": -0.08}}, {"quantity": "adsorption energy", "definition": "The energy of the path's start less that of the reactants apart. It's negative where the gas binds, before it reacts. That state is only where the aimed path led, and no other place was searched.", "eV": {"r²SCAN+rVV10": -0.56, "HSE06-D3(BJ)": -0.32, "rev-vdW-DF2": -0.75, "RPBE": -0.34}, "agreement": "The slab's 3 methods with dispersion agree on the sign, and span 0.43 eV, or 77% of r²SCAN+rVV10's value. RPBE, without dispersion, has the same sign as r²SCAN+rVV10.", "zero_point_term_to_add_eV": {"r²SCAN+rVV10": 0.03}}, {"quantity": "reaction energy", "definition": "The energy of the products apart less that of the reactants apart. It's negative where the step releases energy. The surface after was relaxed from this path's end, and may not be in its lowest form.", "eV": {"r²SCAN+rVV10": -0.36, "HSE06-D3(BJ)": -0.19, "rev-vdW-DF2": -0.31, "RPBE": -0.33}, "agreement": "The slab's 3 methods with dispersion agree on the sign, and span 0.17 eV, or 47% of r²SCAN+rVV10's value. RPBE, without dispersion, has the same sign as r²SCAN+rVV10.", "zero_point_term_to_add_eV": {"r²SCAN+rVV10": -0.11}}, {"quantity": "reaction energy before anything leaves", "definition": "The energy of the path's end less that of the reactants apart.", "eV": {"r²SCAN+rVV10": -1.07, "HSE06-D3(BJ)": -0.67, "rev-vdW-DF2": -1.2, "RPBE": -0.71}, "agreement": "The slab's 3 methods with dispersion agree on the sign, and span 0.53 eV, or 50% of r²SCAN+rVV10's value. RPBE, without dispersion, has the same sign as r²SCAN+rVV10.", "zero_point_term_to_add_eV": {"r²SCAN+rVV10": -0.04}}, {"quantity": "desorption energy of what leaves", "definition": "The energy of the products apart less that of the path's end. It includes the surface's relaxation afterwards, and no barrier to it was searched for.", "eV": {"r²SCAN+rVV10": 0.71, "HSE06-D3(BJ)": 0.49, "rev-vdW-DF2": 0.89, "RPBE": 0.39}, "agreement": "The slab's 3 methods with dispersion agree on the sign, and span 0.40 eV, or 56% of r²SCAN+rVV10's value. RPBE, without dispersion, has the same sign as r²SCAN+rVV10.", "zero_point_term_to_add_eV": {"r²SCAN+rVV10": -0.08}}], "rate_constants": {"about": "log₁₀ of rates in s⁻¹ over one saddle at one site, by harmonic transition-state theory. Each takes its method's energies, and r²SCAN+rVV10's quantum vibrations of the atoms that the zero-point terms cover, with those under 50 cm⁻¹ raised to that. The spread is that of the methods with dispersion. It isn't the whole error, since tunnelling, other paths, anharmonic motion and the other atoms' entropy are left out. None is given where a barrier is too low for the theory, or from a molecule that the method binds by under 3kT. They haven't been checked against measurements, and aren't rates of growth or etching.", "tables": [{"of": "From the path's start over the saddle. The molecule can desorb instead, so this doesn't rank gases by how readily they react. Another stretch of the step rises by more than this barrier, so the whole step can be slower.", "rates": [{"celsius": 100, "log10_per_second": {"r²SCAN+rVV10": 10.4, "HSE06-D3(BJ)": 11.0, "rev-vdW-DF2": 10.4, "RPBE": 11.1}, "spread_in_decades": 0.6}, {"celsius": 200, "log10_per_second": {"r²SCAN+rVV10": 10.9, "HSE06-D3(BJ)": 11.4, "rev-vdW-DF2": 10.9, "RPBE": 11.5}, "spread_in_decades": 0.5}, {"celsius": 300, "log10_per_second": {"r²SCAN+rVV10": 11.3, "HSE06-D3(BJ)": 11.6, "rev-vdW-DF2": 11.2, "RPBE": 11.7}, "spread_in_decades": 0.4}, {"celsius": 400, "log10_per_second": {"r²SCAN+rVV10": 11.5, "HSE06-D3(BJ)": 11.8, "rev-vdW-DF2": 11.5, "RPBE": 11.9}, "spread_in_decades": 0.3}]}, {"of": "Backwards from the path's end over the saddle. The molecule can desorb instead, so this doesn't rank gases by how readily they react.", "rates": [{"celsius": 100, "log10_per_second": {"r²SCAN+rVV10": 2.7, "HSE06-D3(BJ)": 5.4, "rev-vdW-DF2": 3.4, "RPBE": 5.2}, "spread_in_decades": 2.7}, {"celsius": 200, "log10_per_second": {"r²SCAN+rVV10": 4.8, "HSE06-D3(BJ)": 6.9, "rev-vdW-DF2": 5.3, "RPBE": 6.8}, "spread_in_decades": 2.1}, {"celsius": 300, "log10_per_second": {"r²SCAN+rVV10": 6.2, "HSE06-D3(BJ)": 7.9, "rev-vdW-DF2": 6.6, "RPBE": 7.8}, "spread_in_decades": 1.7}, {"celsius": 400, "log10_per_second": {"r²SCAN+rVV10": 7.1, "HSE06-D3(BJ)": 8.6, "rev-vdW-DF2": 7.5, "RPBE": 8.5}, "spread_in_decades": 1.5}]}]}, "notes": ["A separate search over sites and conformers found no product of this equation alone that lies more than 0.05 eV below this path's.", "HSE06-D3(BJ)'s exact exchange is on VASP's coarser grid (PRECFOCK = Fast). "], "states": {"about": "All of these are r²SCAN+rVV10's, unless a key names another method. An atom's number is its place in the cell, and a bonded neighbour is any atom within about 1.3 times the sum of the covalent radii, which at a saddle can be a mere contact. Energies count from the surface before the step, with any arriving gas far away. An imaginary wavenumber is from DFT's curvature along a direction that the optimiser's model gave, so its size is roughly a lower limit. Stiff vibrations are the harmonic ones above 1300 cm⁻¹, of the atoms around the reacting bonds alone. An atom's moment is that within its Voronoi cell. A slab's gap and edges are those of the whole thin slab at its k-points, surface states and underside included, so they aren't the material's own. Where a molecule has no bound empty level, its LUMO is a state of its box. The dipole is the whole cell's, and is positive where its positive end is on top. Bader's charges are from VASP's smooth valence density, in basins that critic2 found, and in tests lay up to 0.23 e from those of our DFT code (about 6% of Si's, and 10% of H's). ", "in_order": [{"state": "the surface before the step", "is": "a minimum", "lengths_Å": {"C155–H156": 1.1}, "stiff_vibrations_per_cm": [1448, 1454, 2960, 3032, 3064], "bonded_neighbours_Å": {"C155": "H156 1.10, H158 1.10, H157 1.10, Al154 2.00", "H156": "C155 1.10"}, "bader_charges_e": {"C155": -0.66, "H156": -0.01}, "gap_eV": {"r²SCAN+rVV10": 4.95, "HSE06-D3(BJ)": 5.56}, "band_edges_from_the_vacuum_eV": {"r²SCAN+rVV10": {"highest_filled": -6.27, "lowest_empty": -1.31}, "HSE06-D3(BJ)": {"highest_filled": -6.86, "lowest_empty": -1.3}}, "dipole_e_Å": -0.02}, {"state": "the arriving gas", "is": "an atom of O", "bonded_neighbours_Å": {"O160": "none"}, "bader_charges_e": {"O160": 0.0}, "moments_muB": {"molecule": 2.0, "O160": 2.0}}, {"state": "the path's start", "is": "a minimum", "energy_eV": -0.56, "lengths_Å": {"O160–H156": 2.84, "C155–H156": 1.09}, "stiff_vibrations_per_cm": [1441, 1459, 2963, 3035, 3084], "bonded_neighbours_Å": {"C155": "H156 1.09, H158 1.10, H157 1.10, Al154 1.99", "H156": "C155 1.09", "O160": "none"}, "bader_charges_e": {"C155": -0.61, "H156": -0.04, "O160": -0.27}, "moments_muB": {"cell": 2.0, "O160": 1.66, "Cl159": 0.27}, "gap_eV": {"r²SCAN+rVV10": 2.15, "HSE06-D3(BJ)": 3.36}, "dipole_e_Å": -0.07}, {"state": "the saddle", "is": "a saddle", "energy_eV": -0.33, "lengths_Å": {"O160–H156": 1.77, "C155–H156": 1.12}, "angles_deg": {"C155–H156–O160": 154}, "imaginary_wavenumber_per_cm": 237, "stiff_vibrations_per_cm": [1329, 1405, 2575, 2994, 3087], "bonded_neighbours_Å": {"C155": "H158 1.09, H157 1.10, H156 1.12, Al154 2.00", "H156": "C155 1.12", "O160": "none"}, "bader_charges_e": {"C155": -0.64, "H156": 0.06, "O160": -0.21}, "moments_muB": {"cell": 2.0, "O160": 1.72, "Cl159": 0.11}, "gap_eV": {"r²SCAN+rVV10": 1.52, "HSE06-D3(BJ)": 2.59}, "dipole_e_Å": -0.08}, {"state": "the path's end", "is": "a minimum", "energy_eV": -1.07, "lengths_Å": {"O160–H156": 0.98, "C155–H156": 3.0}, "stiff_vibrations_per_cm": [1379, 3030, 3136, 3501], "bonded_neighbours_Å": {"C155": "H158 1.09, H157 1.10, Al154 1.97", "H156": "O160 0.98", "O160": "H156 0.98"}, "bader_charges_e": {"C155": -0.71, "H156": 0.64, "O160": -0.88}, "moments_muB": {"cell": 2.0, "O160": 0.72, "C155": 0.71, "O128": 0.26}, "gap_eV": {"r²SCAN+rVV10": 0.31, "HSE06-D3(BJ)": 1.38}, "dipole_e_Å": -0.08}, {"state": "the surface after the step", "is": "a minimum", "stiff_vibrations_per_cm": [1403, 3012, 3131], "bonded_neighbours_Å": {"C155": "H158 1.09, H157 1.10, Al154 1.99"}, "bader_charges_e": {"C155": -0.76}, "moments_muB": {"cell": 1.0, "C155": 0.7}, "gap_eV": {"r²SCAN+rVV10": 2.91, "HSE06-D3(BJ)": 3.65}, "band_edges_from_the_vacuum_eV": {"r²SCAN+rVV10": {"highest_filled": -5.72, "lowest_empty": -2.81}, "HSE06-D3(BJ)": {"highest_filled": -6.16, "lowest_empty": -2.52}}, "dipole_e_Å": 0.01}, {"state": "the leaving gas", "is": "a molecule of HO", "lengths_Å": {"O160–H156": 0.97}, "stiff_vibrations_per_cm": [3693], "bonded_neighbours_Å": {"H156": "O160 0.97", "O160": "H156 0.97"}, "bader_charges_e": {"H156": 0.61, "O160": -0.61}, "moments_muB": {"molecule": 1.0, "O160": 0.95}, "homo_lumo_gap_eV": {"r²SCAN+rVV10": 2.33, "HSE06-D3(BJ)": 4.09}}]}, "structures": {"about": "Positions in Å of the reacting groups and the atoms that hold them, with the vacuum along +z. The slab is periodic in its plane, so two bonded atoms may be printed a cell apart. The minima and saddles are r²SCAN+rVV10's.", "the path's start": "Al154 4.32 5.57 13.61; C155 3.75 6.60 15.21; H156 3.16 5.96 15.88; H157 3.17 7.52 15.06; H158 4.63 6.89 15.80; O160 2.62 3.34 14.90", "the saddle": "Al154 4.29 5.55 13.61; C155 3.55 6.57 15.17; H156 2.73 5.86 15.46; H157 3.08 7.55 15.06; H158 4.18 6.60 16.06; O160 1.88 4.31 15.40", "the path's end": "Al154 4.42 5.60 13.65; C155 4.40 6.79 15.22; H156 2.71 4.31 15.08; H157 3.63 7.55 15.42; H158 5.04 6.67 16.09; O160 2.06 4.88 14.63"}, "run_times": ["search for the lowest product with the learned potential PET-MAD and D3(BJ), 2 runs (160 to 164 atoms): 457 to 659 s each on 16 vCPUs (AMD EPYC).", "first guesses at the step's saddles with the learned potential PET-MAD and D3(BJ) (164 atoms): 427 s on 16 vCPUs (AMD EPYC).", "relaxations with a learned potential, and not DFT (159 atoms): 46 s on one shared H100.", "checks of the proposed structures with the learned potential PET-MAD and D3(BJ) (164 atoms): 93 s on 8 vCPUs (AMD EPYC).", "r²SCAN+rVV10 relaxation in VASP, with the learned potential PET-MAD choosing the steps (154 atoms): 700 s on 16 vCPUs (AMD EPYC).", "r²SCAN+rVV10 single point in VASP, after a rough start in RPBE, 12 runs (154 to 160 atoms): 236 to 5,672 s each on 32 vCPUs (AMD EPYC, Intel Xeon).", "r²SCAN+rVV10 relaxation of a molecule in VASP, with the learned potential PET-MAD choosing the steps, 3 runs (1 to 10 atoms): 120 to 507 s each on 8 vCPUs (AMD EPYC, Intel Xeon).", "r²SCAN+rVV10 single point of a molecule in VASP, after a rough start in RPBE, 3 runs (1 to 10 atoms): 121 to 421 s each on 8 vCPUs (AMD EPYC, Intel Xeon).", "r²SCAN+rVV10 relaxation in VASP, with the learned potential PET-MAD choosing the steps, 8 runs (158 to 159 atoms): 463 to 2,526 s each on 32 vCPUs (AMD EPYC, Intel Xeon).", "r²SCAN+rVV10 search for saddles and their ends in VASP, with the learned potential PET-MAD choosing the steps (160 atoms): 51,115 s on 32 vCPUs (Intel Xeon).", "rev-vdW-DF2 single point of a molecule in VASP, after a rough start in RPBE, 2 runs (1 to 2 atoms): 134 to 205 s each on 8 vCPUs (AMD EPYC).", "RPBE single point of a molecule in VASP, after a rough start in RPBE, 2 runs (1 to 2 atoms): 73 to 118 s each on 8 vCPUs (AMD EPYC).", "HSE06-D3(BJ) single point of a molecule in VASP, after a rough start in RPBE, 2 runs (1 to 2 atoms): 65 to 144 s each on 8 vCPUs (AMD EPYC).", "rev-vdW-DF2 single point in VASP, after a rough start in RPBE, 5 runs (158 to 160 atoms): 280 to 587 s each on 16 vCPUs (AMD EPYC, Intel Xeon).", "RPBE single point in VASP, after a rough start in RPBE, 5 runs (158 to 160 atoms): 282 to 528 s each on 16 vCPUs (AMD EPYC, Intel Xeon).", "HSE06-D3(BJ) single point in VASP, after a rough start in RPBE, 5 runs (158 to 160 atoms): 821 to 5,610 s each on 32 vCPUs (AMD EPYC).", "r²SCAN+rVV10 force constants by finite differences in VASP, 5 runs (158 to 160 atoms): 4,195 to 7,382 s each on 32 vCPUs (AMD EPYC, Intel Xeon).", "r²SCAN+rVV10 force constants by finite differences in VASP, 2 runs (1 to 2 atoms): 680 to 1,126 s each on 8 vCPUs (AMD EPYC)."]}